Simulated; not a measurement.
{"subject": "cubic SrTiO₃ with Zr on 6.25% of the Ti sites (1.0×10²¹ cm⁻³)", "series": ["Dopants on 6.25% of the Ti sites of cubic SrTiO₃ (1.0×10²¹ cm⁻³)", "Zr on Ti in cubic SrTiO₃"], "host": {"name": "cubic SrTiO₃", "space_group": "Pm-3m", "conventional_vectors_ang": {"a": [3.907, 0.0, 0.0], "b": [0.0, 3.907, 0.0], "c": [0.0, 0.0, 3.907]}, "about": "Its lattice was relaxed beforehand in our DFT code, with r²SCAN. It's kept cubic, as at room temperature, though its octahedra would turn at 0 K.", "conduction_edge_at": "Γ", "valence_edge_at": "R"}, "cell": {"about": "One neutral dopant in a periodic cell with the undoped lattice, so the dopants form an ordered array, all of them substitutional, with no pairs, clusters or compensating defects. It doesn't show whether so much can be dissolved, or how much of it would be active in a real sample. In particular, one neutral dopant can't form a negative DX centre by taking another's electron.", "formula": "Sr16Ti15O48Zr", "nearest_dopants_apart_ang": 11.1, "vectors_ang": [[0.0, 7.813, 7.813], [7.813, 0.0, 7.813], [7.813, 7.813, 0.0]]}, "structure": {"method": "r²SCAN in VASP 6.6.1 (our patched build), on a k-mesh of 3×3×3, through Γ, with our own optimiser. PBEsol first relaxed 6 starts with no symmetry in a cell of 80 atoms: the dopant on its site, with its neighbours moved out or in, with a bond broken in either of two ways, and shaken. r²SCAN then relaxed the lowest few there, each with the symmetry that it nearly had, and the best once more with no symmetry and a bond stretched. A form with less symmetry is taken only if it's lower by about 0.03 eV. In r²SCAN, a dopant whose valence differs from the replaced atom's began with a moment, and unless one is given lost it, or was lower without it. A hybrid's own relaxation, which wasn't run, might trap a carrier that this leaves free.", "site": "Ti site, beside 6 O", "point_group": "m-3m", "keeps_the_site's_symmetry": true, "dopant's_move_ang": 0.0, "bonds_ang": ["O 2.036", "O 2.036", "O 2.036", "O 2.036", "O 2.036", "O 2.036"], "the_replaced_atom's_bonds_ang": ["O 1.953", "O 1.953", "O 1.953", "O 1.953", "O 1.953", "O 1.953"], "atoms_near_the_dopant_ang": ["Zr 0.000 0.000 0.000", "O -2.036 0.000 0.000", "O 0.000 -2.036 0.000", "O 0.000 0.000 -2.036", "O 0.000 0.000 2.036", "O 0.000 2.036 0.000", "O 2.036 0.000 0.000", "Sr -1.978 -1.978 -1.978", "Sr 1.979 1.979 -1.978", "Sr 1.979 -1.978 1.979", "Sr 1.978 1.978 1.979", "Sr -1.978 -1.978 1.979", "Sr -1.978 1.978 -1.978", "Sr -1.978 1.979 1.979", "Sr 1.978 -1.978 -1.978", "Ti 0.000 0.000 3.938", "Ti 0.000 3.938 0.000", "Ti -3.938 0.000 0.000", "Ti 3.938 0.000 0.000", "Ti 0.000 -3.938 0.000", "Ti 0.000 0.000 -3.938"], "notes": ["Some starts went lower by distorting the host throughout the cell, and those forms weren't taken."]}, "lattice_strain": {"method": "r²SCAN in VASP 6.6.1 (our patched build): the doped cell's stress, less the undoped cell's and corrected for the plane waves' cutoff and the forces left on its atoms, over the host's stiffness. This is the strain that would free the cell, to first order, averaged over the dopant's orientations. It includes the free carriers' own effect. The bands below are at the undoped lattice, and the gap's further change is the undoped host's under this strain, in r²SCAN.", "known_error": "Against measured lattices, for 17 dopants in Si, Ge, diamond, GaAs, GaSb and two oxides, the median error in the strain over the dopants' density was 0.25 Å³, or 9%, with every sign right, which passed our check. In those oxides, Nb's in SrTiO₃ was 1% too large, and Sn's in In₂O₃ 37% too small. It has no layered host.", "mean_linear_strain_percent": 0.392, "linear_strain_over_the_dopants'_density_ang3": 3.74, "gap's_further_change_eV": -0.026}, "bands": {"method": "Each method is a self-consistent run in VASP 6.6.1 (our patched build) on the structure above, with a Gaussian smearing of 0.08 eV and no spin–orbit coupling. Our own script unfolds its orbitals by projecting them on the host's Bloch states. A doped cell's band edge is where most of the weight of the host's edge state has gone, so the dopant's own states may lie in the gap beyond it. Where the dopant splits degenerate states, an edge or valley is the mean of those that fold onto one k-point of the cell. Changes are from the same cell with no dopant, and an edge's own shift is against the mean potential at the cores of the host's atoms beyond the dopant's neighbours. A share on an atom is that of the weight within all the atoms' spheres. Carriers count as free where over half of their orbital (or 35%, if that gives a whole number of them) lies on the host's few states nearest the edge, or nearly all on its nearest dozen, and the edge itself holds some. Two filled orbitals that share one such state evenly count as one. The plane waves reach 430 eV, with the PAW files O_GW, Sr_sv, Ti_sv and Zr_sv. The array folds host states near the conduction edge onto each other, and the dopant's self-consistent potential mixes them. The scattering potential is the root-mean-square matrix element between those that first become nearly level, about 0.09 eV from the edge and 0.80 Å⁻¹ apart, times the cell's volume. Where a second band is nearly level at the same wavevector, the mean includes the element with it too, which may be zero by symmetry. In the Born approximation the rate of scattering between them goes as its square. It isn't a mobility, and says nothing of scattering between other states. It's left out where the dopant mixes them strongly with further levels.", "known_error": "For 11 isovalent dopants in tetrahedral hosts and In₂O₃, HSE06's change of gap, with the lattice free, always had the measured sign, and a median error of 0.02 eV, or 18% (15 to 34% in the meta-GGAs). It missed our check on the differences between one host's dopants. In our tests on F in ZnO and Al in Si, a cutoff of 620 eV with finer grids moved the meta-GGAs' change of gap, Fermi level and mass by at most 1%. For Al in 54 atoms of Si, a finer k-mesh moved HSE06's by 3%, 1% and under 1%. The array's shape matters. For 147 dopants in two shapes of cell, scaled to one concentration, r²SCAN's change of gap differed by a median of 0.012 eV (28% of it), and for one in ten by over 0.04 eV, or more than its own size.", "HSE06, a screened hybrid": {"k_mesh": "2×2×2, through Γ", "spin": "It was run without spin.", "outcome": "It gives no free carriers.", "undoped_gap_eV": 3.306, "gap_change_eV": 0.073, "conduction_edge": {"shift_eV": 0.045, "weight_kept_percent": 90, "on_the_dopant_percent": 1.0, "split_between": [{"shift_eV": 0.045, "weight_percent": 90}, {"shift_eV": 0.29, "weight_percent": 9}]}, "valence_edge": {"shift_eV": -0.027, "weight_kept_percent": 100, "on_the_dopant_percent": 0.0}, "gap_between_the_cell's_filled_and_empty_bands_at_the_k_points_run_eV": 3.378, "conduction_band_at_the_level_that_one_electron_for_each_dopant_would_reach": {"slope_over_the_undoped_band's": 1.0, "at_each_pair_of_k_points": [0.99, 1.0, 1.01, 1.01], "with_only_the_seven_nearest_put_down_to_the_array": 1.0, "with_the_array's_own_slowing": 0.99, "weight_kept_percent": 84, "on_the_dopant_percent": 1.7, "mostly_in_its_shell": "d", "on_the_replaced_atom_when_undoped_percent": 6.1}, "scattering_potential_for_electrons_eV_ang3": 69.0}, "r²SCAN, a meta-GGA": {"k_mesh": "6×6×6, through Γ", "spin": "It was run without spin.", "outcome": "It gives no free carriers.", "undoped_gap_eV": 2.279, "gap_change_eV": 0.065, "conduction_edge": {"shift_eV": 0.039, "weight_kept_percent": 88, "on_the_dopant_percent": 0.8, "split_between": [{"shift_eV": 0.039, "weight_percent": 88}, {"shift_eV": 0.261, "weight_percent": 11}]}, "valence_edge": {"shift_eV": -0.026, "weight_kept_percent": 100, "on_the_dopant_percent": 0.0}, "gap_between_the_cell's_filled_and_empty_bands_at_the_k_points_run_eV": 2.343, "conduction_band_at_the_level_that_one_electron_for_each_dopant_would_reach": {"slope_over_the_undoped_band's": 1.0, "at_each_pair_of_k_points": [0.98, 1.0, 1.01, 1.01], "with_only_the_seven_nearest_put_down_to_the_array": 1.0, "with_the_array's_own_slowing": 0.99, "weight_kept_percent": 81, "on_the_dopant_percent": 1.5, "mostly_in_its_shell": "d", "on_the_replaced_atom_when_undoped_percent": 6.1}, "scattering_potential_for_electrons_eV_ang3": 68.0}, "TASK, a meta-GGA made for band gaps": {"k_mesh": "6×6×6, through Γ", "spin": "It was run without spin.", "outcome": "It gives no free carriers.", "undoped_gap_eV": 2.707, "gap_change_eV": 0.068, "conduction_edge": {"shift_eV": 0.045, "weight_kept_percent": 84, "on_the_dopant_percent": 0.6, "split_between": [{"shift_eV": 0.045, "weight_percent": 84}, {"shift_eV": 0.251, "weight_percent": 14}]}, "valence_edge": {"shift_eV": -0.023, "weight_kept_percent": 100, "on_the_dopant_percent": 0.0}, "gap_between_the_cell's_filled_and_empty_bands_at_the_k_points_run_eV": 2.772, "conduction_band_at_the_level_that_one_electron_for_each_dopant_would_reach": {"slope_over_the_undoped_band's": 1.0, "at_each_pair_of_k_points": [0.98, 1.01, 1.01, 1.01], "with_only_the_seven_nearest_put_down_to_the_array": 1.0, "with_the_array's_own_slowing": 0.98, "weight_kept_percent": 78, "on_the_dopant_percent": 1.4, "mostly_in_its_shell": "d", "on_the_replaced_atom_when_undoped_percent": 6.1}, "scattering_potential_for_electrons_eV_ang3": 70.0}, "LAK, a meta-GGA made for gaps and bonding": {"k_mesh": "6×6×6, through Γ", "spin": "It was run without spin.", "outcome": "It gives no free carriers.", "undoped_gap_eV": 2.494, "gap_change_eV": 0.067, "conduction_edge": {"shift_eV": 0.04, "weight_kept_percent": 87, "on_the_dopant_percent": 0.8, "split_between": [{"shift_eV": 0.04, "weight_percent": 87}, {"shift_eV": 0.264, "weight_percent": 12}]}, "valence_edge": {"shift_eV": -0.027, "weight_kept_percent": 100, "on_the_dopant_percent": 0.0}, "gap_between_the_cell's_filled_and_empty_bands_at_the_k_points_run_eV": 2.559, "conduction_band_at_the_level_that_one_electron_for_each_dopant_would_reach": {"slope_over_the_undoped_band's": 1.0, "at_each_pair_of_k_points": [0.98, 1.0, 1.01, 1.01], "with_only_the_seven_nearest_put_down_to_the_array": 1.0, "with_the_array's_own_slowing": 0.99, "weight_kept_percent": 81, "on_the_dopant_percent": 1.5, "mostly_in_its_shell": "d", "on_the_replaced_atom_when_undoped_percent": 6.1}, "scattering_potential_for_electrons_eV_ang3": 69.0}, "agreement": "The methods agree on the number of free carriers. At the undoped lattice the gap widens in HSE06, r²SCAN, TASK and LAK."}, "run_times": ["PBEsol relaxation of a doped cell in VASP, 6 runs (80 atoms): 566 to 2,983 s each on 8 vCPUs (AMD EPYC, Intel Xeon).", "r²SCAN relaxation of a doped cell in VASP (80 atoms): 521 s on 16 vCPUs (AMD EPYC).", "r²SCAN relaxation of a doped cell in VASP (80 atoms): 3,069 s on 32 vCPUs (Intel Xeon).", "r²SCAN stress of the doped cell in VASP (80 atoms): 1,447 s on 32 vCPUs (Intel Xeon).", "r²SCAN stress of the undoped cell in VASP (80 atoms): 1,286 s on 32 vCPUs (AMD EPYC).", "r²SCAN bands of the doped cell in VASP (80 atoms): 1,046 s on 32 vCPUs (Intel Xeon).", "r²SCAN bands of the undoped cell in VASP (80 atoms): 695 s on 32 vCPUs (AMD EPYC).", "TASK bands of the doped cell in VASP (80 atoms): 1,198 s on 32 vCPUs (Intel Xeon).", "TASK bands of the undoped cell in VASP (80 atoms): 1,466 s on 32 vCPUs (Intel Xeon).", "LAK bands of the doped cell in VASP (80 atoms): 1,660 s on 32 vCPUs (AMD EPYC).", "LAK bands of the undoped cell in VASP (80 atoms): 1,266 s on 32 vCPUs (AMD EPYC).", "HSE06 bands of the doped cell in VASP (80 atoms): 10,303 s on 32 vCPUs (Intel Xeon).", "HSE06 bands of the undoped cell in VASP (80 atoms): 11,108 s on 32 vCPUs (AMD EPYC)."]}